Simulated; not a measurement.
{"material": "amorphous Ni₆₆B₁₅P₁₁Si₈", "nominal_atomic_percent": {"B": 15.0, "Ni": 66.0, "P": 11.0, "Si": 8.0}, "how_its_cells_were_made": "The learned potential PET-MAD-S 1.6 cooled 6 melts of about 100 atoms (starting temperature 2400 to 2700 K) at 67 to 73 K/ps, with its pressure corrected to DFT's, to 45% of their starting temperature, and then to 300 K in a few ps. VASP, in r²SCAN at one k-point, without spin, then relaxed each glass's atoms and volume at 0 K. So fast a quench leaves more disorder than a real glass has, and the composition may really crystallise or unmix.", "cell": "Number 1 of 6. One cell's values scatter about the glass's.", "atoms_in_the_cell": {"B": 15, "Ni": 66, "P": 11, "Si": 8}, "structure": {"method": "A learned potential's quench, relaxed in r²SCAN by VASP.", "cubic_cell_side_angstrom": 10.113, "positions_angstrom": {"B": [[1.78, 2.95, 8.77], [9.66, 0.6, 7.66], [6.56, 0.1, 6.51], [6.87, 0.14, 3.06], [3.15, 7.2, 4.73], [8.83, 1.74, 4.91], [1.3, 7.51, 7.32], [5.06, 7.94, 1.94], [5.63, 9.57, 9.32], [8.4, 1.08, 8.92], [9.55, 0.46, 5.86], [4.35, 0.6, 1.85], [4.79, 2.27, 5.41], [4.49, 8.32, 5.06], [4.26, 8.45, 8.76]], "Ni": [[2.68, 9.33, 4.66], [6.45, 8.73, 5.1], [6.1, 1.69, 1.97], [6.55, 1.32, 4.79], [7.04, 8.15, 2.76], [2.69, 1.79, 5.25], [4.94, 9.52, 3.35], [5.71, 7.72, 10.11], [0.79, 9.31, 6.69], [2.12, 6.09, 6.11], [3.77, 9.06, 0.6], [0.19, 6.48, 0.73], [4.99, 6.92, 3.65], [2.04, 2.93, 3.12], [3.96, 0.35, 8.51], [1.46, 1.18, 8.1], [1.88, 4.84, 1.37], [6.49, 1.26, 9.53], [8.25, 10.06, 1.58], [8.03, 1.48, 6.87], [7.96, 6.69, 10.0], [1.14, 2.43, 0.43], [8.59, 5.74, 4.16], [3.33, 8.19, 6.81], [5.92, 8.49, 7.54], [3.54, 2.25, 1.07], [4.66, 0.15, 5.82], [9.4, 4.28, 1.67], [4.89, 6.43, 5.97], [4.16, 6.48, 8.75], [3.38, 2.69, 7.43], [1.28, 4.19, 7.42], [8.23, 1.97, 3.05], [6.75, 5.61, 2.2], [9.56, 2.73, 8.49], [9.1, 5.38, 8.11], [3.87, 3.98, 4.83], [1.08, 7.39, 4.41], [1.19, 8.77, 1.09], [9.47, 7.8, 2.74], [9.85, 7.87, 8.62], [0.23, 2.34, 6.17], [2.16, 8.6, 8.88], [1.63, 6.16, 8.66], [7.75, 4.22, 9.79], [7.9, 3.48, 5.23], [8.55, 9.87, 4.14], [5.97, 3.57, 3.51], [4.26, 1.81, 3.49], [0.58, 0.97, 4.13], [3.12, 4.18, 9.47], [4.3, 6.07, 1.32], [9.98, 0.08, 9.61], [2.43, 0.5, 2.35], [8.31, 9.13, 6.68], [5.39, 3.8, 0.8], [5.96, 9.67, 1.19], [8.69, 2.07, 0.58], [5.71, 1.86, 7.23], [2.99, 7.86, 2.65], [9.95, 3.58, 4.01], [7.66, 9.22, 9.27], [5.5, 4.18, 8.43], [5.76, 4.02, 6.09], [9.69, 6.97, 6.32], [2.51, 5.56, 3.64]], "P": [[1.02, 9.18, 3.22], [7.35, 3.51, 1.74], [0.15, 2.17, 2.3], [5.98, 5.64, 9.93], [6.4, 5.45, 4.54], [7.86, 7.28, 7.87], [9.16, 8.39, 0.62], [8.4, 7.8, 4.72], [4.61, 2.38, 9.27], [0.43, 5.77, 2.88], [2.69, 0.22, 6.67]], "Si": [[0.33, 4.48, 9.71], [7.55, 3.64, 7.53], [1.72, 3.89, 5.21], [9.6, 4.72, 6.03], [3.89, 4.09, 2.48], [2.47, 6.97, 0.46], [3.67, 4.92, 7.19], [2.15, 0.46, 0.06]]}}, "density": {"method": "The volume that VASP's r²SCAN gave after the learned potential's quench.", "known_error": "Against 31 measured amorphous metals it was 3% high on average, and its root-mean-square error in a change was 9%.", "g_per_cm3": 7.39}, "resistivity": {"method": "Calculated by the Kubo–Greenwood formula, in r²SCAN without spin, by our plane-wave PAW DFT code, at 500 eV on a shifted 3×3×3 mesh. The formula's delta function is broadened to a half-width of 0.1 eV at 1/e of its height. The conductivity is averaged over the axes. The structure is VASP's relaxed one, with no thermal motion, so the temperature enters only by the Fermi function. Spin–orbit coupling, localisation beyond the cell, and a real sample's impurities, voids and surfaces are left out.", "known_error": "It narrowly missed our bar on 93 measured amorphous metals with under 40% of Mn, Fe and Co. It was about 10% low on average, and the root-mean-square error of the logarithm was 26% (32% among films), against 53% for one constant. By a split made afterwards, the 71 that are based on transition metals give 21% against 28%, with 83% of clearly different pairs in the right order, where our bar is 85%. All ten that measure over 300 µΩ cm came out at 0.4 to 0.7 of that. Only one of the 93 held nitrogen, and none was a boride or phosphide of an early transition metal.", "cautions": ["Some of these results are doubtful; see the notes after them."], "at_300_k_microohm_cm": 166.0, "at_other_broadenings_microohm_cm": {"0.05 eV": 183.0, "0.2 eV": 159.0, "0.4 eV": 156.0}, "notes_on_the_results": {"cautions": ["In this cell, the program found no broadening at which the conductivity is level at 300 K.", "Among the checked alloys that were calculated at 100 to 200 µΩ cm, one constant did as well as this method (22%), so a small difference from another such alloy may not be real."]}}, "density_of_states": {"method": "Our sums over the same levels, in r²SCAN without spin, by our plane-wave PAW DFT code, each broadened by exp(−x²/s²) with s = 0.15 eV, and counting both spins.", "known_error": "It wasn't checked against measurements. A measured Sommerfeld coefficient is larger than the bare one, by the electrons' coupling to vibrations and spins.", "at_the_fermi_level_per_ev_and_atom": 0.45}, "run_times": ["r²SCAN ground state and Kubo–Greenwood sums in our DFT code (100 atoms): 156 s on 16 vCPUs (AMD EPYC)."]}